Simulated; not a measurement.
{"formula": "CaGa2Se4", "space_group": "Fddd", "property": "point defect", "of": {"defect": "interstitial Ga"}, "method": {"name": "r²SCAN supercell at one k-point, searched from several starting structures in PBEsol, corrected for its size, and set against HSE06's band edges", "program": "VASP 6.6.1, with our DFT code for the band edges and the permittivity, and pydefect 0.10.1 for the correction"}, "notes": ["Charges from +3 to +1 were calculated, in a supercell of 56 atoms whose images lie 12.3 Å apart. There, at one mean-value k-point, away from Γ, VASP relaxed eight defect structures with PBEsol, and then, with r²SCAN, the best at each charge that the defect held. A relaxation stops, often at its first step in the second functional, once it is predicted to gain under 4 meV more in the first or 8 meV in the second, and that gain is counted. One that runs out of steps may have up to 50 meV left. The size correction (after Kumagai and Oba) uses a static permittivity of 9.8 to 12.6 by axis.", "The remaining notes are on the crystal's structure and ground state.", "The gap in r²SCAN is typically 20 to 30% too narrow, by our tests."], "caution": "Some of these results are doubtful; see the notes after them.", "values": {"host_band_gap_eV": 3.03, "stable_charges": [3, 1], "further_charges_may_be_stable": true, "transition_levels": [{"charges": "+3/+1", "above_valence_band_eV": 0.35, "below_conduction_band_eV": 2.68}], "formation_energy_with_fermi_level_at_valence_band_top_eV": {"+3": -0.7, "+2": -0.14, "+1": 0.0}, "formation_energy_with_fermi_level_in_mid_gap_eV": 1.52, "growth_for_these_energies": {"favours_the_defect": "most", "chemical_potentials_from_elements_at_0_K_eV": {"Ga": -0.58}, "in_equilibrium_with": ["solid CaSe from the Materials Project", "solid GaSe from the Materials Project"]}, "opposite_growth": {"chemical_potentials_from_elements_at_0_K_eV": {"Ga": -1.79}, "in_equilibrium_with": ["elemental Se", "solid CaSe from the Materials Project"], "adds_to_formation_energy_eV": 1.21}, "capture_of_a_carrier": {"charge_before": 3, "captures": "electron", "zero_phonon_line_eV": 2.48, "relaxation_energy_eV": 1.06, "mean_phonon_energy_meV": 13, "huang_rhys_factor": 80.4, "classical_barrier_to_nonradiative_capture_eV": 0.47, "emission_peak_if_radiative_eV": 1.42, "emission_width_at_300_K_eV": 0.56}}, "structure": {"origin_choice": 2, "cell": {"a": 12.737, "b": 21.107, "c": 21.213}, "sites": [["Ca", "8a", 0.125, 0.125, 0.125], ["Ca", "8b", 0.125, 0.125, 0.625], ["Ca", "16g", 0.125, 0.125, 0.3729], ["Ga", "32h", 0.0848, 0.3044, 0.2497], ["Ga", "32h", 0.1237, 0.2612, 0.7506], ["Se", "32h", 0.0021, 0.0932, 0.2486], ["Se", "32h", 0.016, 0.083, 0.7514], ["Se", "32h", -0.0016, 0.2502, 0.1631], ["Se", "32h", 0.0016, 0.2501, 0.6636]], "relaxed_in": "r²SCAN", "starting_structure": "a measured one from the Crystallography Open Database"}, "ground_state": {"method": "r²SCAN", "program": "our DFT code", "energy_above_hull_meV_per_atom": 0, "magnetic_order": "none"}, "notes_on_the_results": {"notes": ["Aligned by the mean electrostatic potential, HSE06's valence-band top lies 0.28 eV below r²SCAN's, and its conduction-band bottom 0.31 eV above r²SCAN's, whose gap is 2.44 eV with the supercell's settings. Unless it is said below, a deep level stays put while those edges move, so its depth changes by that edge's shift.", "The level (+3/+1) takes more than one electron at once (negative U), and there the charge +2 lies 0.20 eV higher. It isn't known whether the defect can turn negative.", "At a charge of +3, it has 4 Se at 2.44 Å, and 2 Se atoms have moved 0.8 Å towards it. At a charge of +1, it has 6 Se at 2.87 to 3.42 Å, 4 Ga at 3.33 to 3.44 Å and 2 Ca at 3.38 Å.", "From its element at 0 K, whatever else that would form, it costs 0.58 eV less.", "At a charge of +3 the defect can capture an electron from the conduction-band bottom, which frees 2.48 eV. The atoms then move, by 8.1 amu^½ Å in mass-weighted distance, and give 1.06 eV to phonons, so the emission peaks at 1.42 eV. Of that relaxation, 0.14 eV is the correction for the cell's size, mostly for the ions' polarisation beyond it. The motion and its forces are only those within the cell. By the forces that set off that motion, the phonons' mean energy is 13 meV, and so the Huang–Rhys factor is 80. That makes the band 0.28 eV wide at half its height in the cold, and 0.56 eV at 300 K. The two states' parabolas cross 0.47 eV up, which is the classical barrier to capture without light. Any error in HSE06's gap passes into these energies. This capture is at the level (+3/+2), 0.55 eV above the valence-band top and 2.48 eV below the conduction-band bottom. That isn't among the levels above, since the state at a charge of +2 misses being stable by 0.20 eV where it comes nearest. In that state, with one unpaired electron and 40% of the atoms' spin on one Ga, it has 4 Se at 2.58 to 2.81 Å. Stiff modes rule the phonons' mean energy, so the Huang–Rhys factor is a lower bound. In our tests in GaN, this method's emission peaks were 0.15 to 0.9 eV too low.", "These further numbers aren't settled. With a calculated band mass of 0.59 free-electron masses, a hydrogen-like model would bind the electron at a charge of 0 by roughly 0.06 eV.", "No charge more negative than +1 was calculated. The defect may rearrange again to take more carriers, so which of those are stable isn't known.", "These numbers aren't settled, and are only for information. With the Fermi level at the valence-band top, the formation energy came out at 2.98 eV or less at a charge of 0. A bound isn't a run's energy, but that of the next charge with a weakly bound carrier added.", "With the Fermi level less than 0.23 eV above the valence-band top its energy is below zero, so it would form until it had pushed the Fermi level back.", "The size correction reaches 1.6 eV, so the energy at a charge of +3 is less sure. Each charge's spin was chosen at a k-point that splits degenerate levels, and in PBEsol unless another came close there, so a higher one may be the true one. Only its likeliest places were calculated, so a lower one may have been missed. Only the nearest neighbours are listed, so longer bonds may be left out. HSE06 often makes so wide a gap too narrow, by a few tenths of an eV or, in the widest, by over 2 eV, so levels may lie further from one edge or both than is given, and one just inside the true gap may be missed. The edges' error also passes into the formation energies of charged states, and of those with a shallow or localised carrier.", "The remaining notes are on the crystal's structure and ground state.", "An estimate puts this formula's other structure higher. It rests on a stored DFT result in our DFT code's r²SCAN+rVV10, shifted by a fit to the scale of our DFT code's r²SCAN. Only the shift depends on a structure that a learned potential relaxed."], "on_the_method": {"known_error": "This sort of defect wasn't checked systematically, but donors' levels deeper than 0.1 eV were 0.4 eV from measured ones on average, and anion vacancies' 0.6 eV; formation energies were 0.5 eV off for Schottky and Frenkel pairs, nearly all in halides, and a like calculation of neutral oxygen vacancies was 0.8 eV off."}}, "run_times": {"this_property": ["Our DFT code, r²SCAN single point (56 atoms, 2×2×2 k-mesh): 39 s on 4 vCPUs (AMD EPYC).", "Our DFT code, HSE06 single point with band energies (56 atoms, 4 k-points, bands at 3 k-points): 15 min on 32 vCPUs (AMD EPYC).", "Our DFT code, r²SCAN single point with band energies (56 atoms, 3×3×3 k-mesh, bands at 4 k-points): 35 s on 16 vCPUs (AMD EPYC).", "Our DFT code, r²SCAN DFPT Γ-point phonons, permittivity and Born charges with their ground state (56 atoms, 16 k-points, further k-points of its own for the field's response): 9.6 min on 16 vCPUs (AMD EPYC).", "pydefect, finite-size charge corrections, 13 runs: 2 to 3 s each on 4 vCPUs, summing to 27 s.", "Its runs, timed or not, include those on the perfect crystal, and any on an element, but not those behind its hull of competing phases."]}}